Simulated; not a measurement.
{"formula": "Ca2Mg3Pt2Ga", "space_group": "Cm", "property": "relaxed structure and formation energy", "method": {"name": "r²SCAN", "program": "our DFT code", "known_error": "On alloys and other crystals with few anions or none in our tests, it missed measured formation enthalpies by 0.05 eV per atom and volumes by 1.5% on average. Its competing phases and elements may have used any of our builds. Put on one zero, their energies agreed within 0.13 meV per atom in nine of ten, but about one magnetic run in fifty ended in another state."}, "notes": ["A learned potential took the relaxation's first steps, and DFT finished it. No distortion of lower symmetry was looked for, except any that an order of spins or orbitals brings, so the crystal may be unstable against one.", "The values with spin–orbit coupling rest on a further run, with no atom moved. All the others leave it out. In our tests on six compounds, our DFT code and VASP differed by 0.01 eV per atom on average in the coupling's effect on the formation energy.", "The hull is built from a list of measured and predicted phases of these elements, in the same method. Most of those were relaxed by a learned potential and then loosely by DFT, which in a few left the potential's cell as it was.", "In our tests the cohesive energies of 22 transition metals missed by 0.4 eV per atom on average, and a compound carries its elements' errors in proportion.", "The states at the Fermi level are averaged over about 0.1 eV.", "A label such as Ca1 counts that element's sites, in the structure's order.", "The formation energy is relative to fcc Ca, hcp Mg, fcc Pt and α-Ga.", "Our list of phases has no other structure of this formula, so none was compared."], "values": {"formation_energy_eV_per_atom": -0.726, "energy_above_hull_meV_per_atom": 32, "cohesive_energy_eV_per_atom": 3.66, "band_gap_eV": 0.0, "states_at_fermi_level_per_eV_per_atom": 0.5, "unenhanced_sommerfeld_coefficient_mJ_per_K2_per_mol_of_atoms": 1.18, "density_g_per_cm3": 5.86, "volume_Å3_per_atom": 21.73, "magnetic_order": "none", "formation_energy_with_spin_orbit_eV_per_atom": -0.708, "band_gap_with_spin_orbit_eV": 0.0, "states_at_fermi_level_with_spin_orbit_per_eV_per_atom": 0.51, "dimensions_of_bonding": 3, "is_polar": true, "nearest_neighbours_Å": {"Pt–Ga": 2.62, "Mg–Pt": 2.66, "Ca–Pt": 2.93}, "neighbours": {"Ca1": "3 Pt (1 at 2.93 and 2 at 3.12 Å), 3 Ga (1 at 3.28 and 2 at 3.43 Å) and 7 Mg at 3.30 to 3.46 Å", "Ca2": "3 Pt (1 at 3.02 and 2 at 3.05 Å), 8 Mg at 3.26 to 3.52 Å and 2 Ga at 3.27 Å", "Mg1": "3 Pt (2 at 2.75 and 1 at 2.79 Å), 4 Mg (2 at 2.97, 1 at 3.06 and 1 at 3.48 Å) and 5 Ca (1 at 3.39, 2 at 3.44 and 2 at 3.52 Å)", "Mg2": "3 Pt (1 at 2.66 and 2 at 2.67 Å), 3 Ga (2 at 3.01 and 1 at 3.40 Å), 1 Mg at 3.06 Å and 5 Ca (1 at 3.26, 2 at 3.30 and 2 at 3.41 Å)", "Mg3": "3 Pt (2 at 2.73 and 1 at 2.76 Å), 3 Mg (2 at 2.97 and 1 at 3.48 Å), 1 Ga at 3.02 Å and 5 Ca (1 at 3.36, 2 at 3.46 and 2 at 3.50 Å)", "Pt1": "2 Ga at 2.62 Å, 4 Mg (1 at 2.66, 2 at 2.73 and 1 at 2.79 Å) and 3 Ca (1 at 2.93 and 2 at 3.12 Å)", "Pt2": "1 Ga at 2.65 Å, 5 Mg (2 at 2.67, 2 at 2.75 and 1 at 2.76 Å) and 3 Ca (1 at 3.02 and 2 at 3.05 Å)", "Ga": "3 Pt (2 at 2.62 and 1 at 2.65 Å), 4 Mg (2 at 3.01, 1 at 3.02 and 1 at 3.40 Å) and 5 Ca (2 at 3.27, 1 at 3.28 and 2 at 3.43 Å)"}, "shortest_distances_of_other_pairs_Å": {"Ca–Ca": 3.96}, "lowest_mixture_of_other_formulas": [{"formula": "CaMgPt", "space_group": "Pnma", "share_of_atoms": 0.562, "formation_energy_eV_per_atom": -0.872, "structure_is_by_analogy": true}, {"formula": "Mg3Pt", "space_group": "P6_3cm", "share_of_atoms": 0.25, "formation_energy_eV_per_atom": -0.62, "structure_is_from": "the Materials Project"}, {"formula": "CaGa2", "space_group": "P6_3/mmc", "share_of_atoms": 0.188, "formation_energy_eV_per_atom": -0.601, "structure_is_from": "the Materials Project"}], "energy_above_that_mixture_meV_per_atom": 32}, "structure": {"cell": {"a": 10.462, "b": 4.212, "c": 7.891, "beta": 90.87}, "sites": [["Ca", "2a", 0, 0, 0], ["Ca", "2a", 0.1186, 0, 0.5258], ["Mg", "2a", 0.3989, 0, 0.3151], ["Mg", "2a", 0.4024, 0, 0.7027], ["Mg", "2a", 0.7179, 0, 0.1989], ["Pt", "2a", 0.2803, 0, 0.9964], ["Pt", "2a", 0.8299, 0, 0.5176], ["Ga", "2a", 0.7169, 0, 0.8163]], "relaxed_in": "r²SCAN", "before_relaxation": {"source": "a calculated one from the Open Quantum Materials Database", "space_group": "Cm", "cell": {"a": 10.479, "b": 4.258, "c": 7.891, "beta": 90.99}, "sites": [["Ca", "2a", 0, 0, 0], ["Ca", "2a", 0.1223, 0, 0.5249], ["Mg", "2a", 0.4028, 0, 0.3128], ["Mg", "2a", 0.4095, 0, 0.7012], ["Mg", "2a", 0.7176, 0, 0.1981], ["Pt", "2a", 0.2822, 0, 0.9946], ["Pt", "2a", 0.8331, 0, 0.5159], ["Ga", "2a", 0.7146, 0, 0.8134]]}}, "notes_on_the_results": {"notes": ["No moments survive from a start with parallel spins."]}, "run_times": {"relaxation_and_ground_state": ["The learned potential PET-MAD, first guess at the structure, which DFT may not use (8 atoms): 14 s on 4 vCPUs (AMD EPYC).", "Our DFT code, r²SCAN single point, 2 runs (8 atoms): 17 s (225 k-points, light settings) and 21 s (60 k-points, spin-polarised) on 4 vCPUs (AMD EPYC).", "Our DFT code, r²SCAN single point, 2 runs (8 atoms): 12 s (225 k-points, spin-polarised, light settings) and 18 s (540 k-points) on 16 vCPUs (AMD EPYC).", "Our DFT code, r²SCAN relaxation, 2 runs (8 atoms): 17 s (240 k-points, 5 steps) and 23 s (540 k-points, 4 steps) on 16 vCPUs (AMD EPYC).", "Our DFT code, r²SCAN single point with band energies (8 atoms, 288 k-points, bands at 377 k-points): 17 s on 16 vCPUs (AMD EPYC).", "Our DFT code, r²SCAN single point with density of states (8 atoms, 108 k-points, 864-point k-mesh for the density of states): 15 s on 16 vCPUs (AMD EPYC).", "Our DFT code, r²SCAN+SOC single point with density of states (8 atoms, 108 k-points, 864-point k-mesh for the density of states): 45 s on 16 vCPUs (AMD EPYC).", "Together these used 43 vCPU-minutes."]}}